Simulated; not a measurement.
{"formula": "MnCu6Au5", "space_group": "Immm", "property": "relaxed structure and formation energy", "method": {"name": "r²SCAN", "program": "our DFT code", "known_error": "On magnetic metals in our tests, it missed measured formation enthalpies by 0.08 eV per atom and volumes by 2% on average. Its competing phases and elements may have used any of our builds. Put on one zero, their energies agreed within 0.13 meV per atom in nine of ten, but about one magnetic run in fifty ended in another state."}, "notes": ["A learned potential took the relaxation's first steps, and DFT finished it. No distortion of lower symmetry was looked for, except any that an order of spins or orbitals brings, so the crystal may be unstable against one.", "The values with spin–orbit coupling rest on a further run, with no atom moved and the spins started along c. All the others leave it out. In our tests on six compounds, our DFT code and VASP differed by 0.01 eV per atom on average in the coupling's effect on the formation energy.", "The hull is built from a list of measured and predicted phases of these elements, in the same method. Most of those were relaxed by a learned potential and then loosely by DFT, which in a few left the potential's cell as it was.", "In our tests the cohesive energies of 22 transition metals missed by 0.4 eV per atom on average, and a compound carries its elements' errors in proportion.", "The states at the Fermi level are averaged over about 0.1 eV.", "A label such as Cu1 counts that element's sites, in the structure's order.", "The formation energy is relative to antiferromagnetic δ-Mn (lower in r²SCAN than its usual form), fcc Cu and fcc Au.", "Our list of phases has no other structure of this formula, so none was compared.", "r²SCAN can give a metal moments that are too large, or that the real one lacks, and can choose the wrong order."], "caution": "Some of these results are doubtful; see the notes after them.", "values": {"formation_energy_eV_per_atom": -0.076, "energy_above_hull_meV_per_atom": 33, "cohesive_energy_eV_per_atom": 3.72, "band_gap_eV": 0.0, "states_at_fermi_level_per_eV_per_atom": 0.33, "unenhanced_sommerfeld_coefficient_mJ_per_K2_per_mol_of_atoms": 0.77, "density_g_per_cm3": 13.7, "volume_Å3_per_atom": 14.35, "magnetic_order": "ferromagnetic", "kind_of_order_is_decided_in_this_method": false, "net_moment_μB_per_formula_unit": 4.16, "formation_energy_with_spin_orbit_eV_per_atom": -0.09, "band_gap_with_spin_orbit_eV": 0.0, "states_at_fermi_level_with_spin_orbit_per_eV_per_atom": 0.33, "dimensions_of_bonding": 3, "is_polar": false, "nearest_neighbours_Å": {"Cu–Au": 2.65, "Mn–Cu": 2.7}, "neighbours": {"Mn": "8 Cu (4 at 2.70 and 4 at 2.71 Å) and 4 Au at 2.73 Å [cuboctahedron]", "Cu1": "6 Au (2 at 2.65, 2 at 2.67 and 2 at 2.72 Å), 2 Mn at 2.70 Å and 4 Cu at 2.80 Å [cuboctahedron]", "Cu2": "7 Au at 2.68 to 2.78 Å, 1 Mn at 2.71 Å and 4 Cu (2 at 2.80 and 2 at 2.81 Å) [cuboctahedron]", "Au1": "8 Cu (4 at 2.67 and 4 at 2.70 Å) and 4 Au at 2.83 Å [cuboctahedron]", "Au2": "8 Cu (6 at 2.68 and 2 at 2.72 Å) and 4 Au (2 at 2.83 and 2 at 2.85 Å) [cuboctahedron]", "Au3": "8 Cu (2 at 2.65, 4 at 2.69 and 2 at 2.78 Å), 2 Mn at 2.73 Å and 2 Au at 2.85 Å [cuboctahedron]"}, "shortest_distances_of_other_pairs_Å": {"Mn–Mn": 3.94}, "lowest_mixture_of_other_formulas": [{"formula": "Cu3Au", "space_group": "Pm-3m", "share_of_atoms": 0.5, "formation_energy_eV_per_atom": -0.041, "structure_is_from": "the Materials Project"}, {"formula": "CuAu", "space_group": "P4/mmm", "share_of_atoms": 0.25, "formation_energy_eV_per_atom": -0.055, "structure_is_from": "the Materials Project"}, {"formula": "MnAu2", "space_group": "I4/mmm", "share_of_atoms": 0.25, "formation_energy_eV_per_atom": -0.299, "structure_is_from": "the Materials Project"}], "energy_above_that_mixture_meV_per_atom": 33}, "structure": {"cell": {"a": 3.94, "b": 7.298, "c": 11.975}, "sites": [["Mn", "2a", 0, 0, 0], ["Cu", "4h", 0, 0.2464, 0.5], ["Cu", "8l", 0, 0.251, 0.1664], ["Au", "2d", 0.5, 0, 0.5], ["Au", "4i", 0, 0, 0.33], ["Au", "4j", 0.5, 0, 0.1578]], "relaxed_in": "r²SCAN", "before_relaxation": {"source": "a calculated one from the Alexandria database", "space_group": "Immm", "cell": {"a": 3.964, "b": 7.503, "c": 11.964}, "sites": [["Mn", "2a", 0, 0, 0], ["Cu", "4h", 0, 0.2489, 0.5], ["Cu", "8l", 0, 0.2495, 0.1652], ["Au", "2d", 0.5, 0, 0.5], ["Au", "4i", 0, 0, 0.3302], ["Au", "4j", 0.5, 0, 0.1579]]}}, "notes_on_the_results": {"notes": ["The magnetic order is undecided, since the lowest states are too close to rank with confidence."]}, "run_times": {"relaxation_and_ground_state": ["The learned potential PET-OMat, first guess at the structure, which DFT may not use (12 atoms): 9 s on 4 vCPUs (AMD EPYC).", "Our DFT code, r²SCAN single point, 3 runs (12 atoms, spin-polarised): from 20 s (240 k-points, light settings) to 42 s (225 k-points, light settings) on 4 vCPUs, summing to 85 s.", "Our DFT code, r²SCAN single point, 10 runs (spin-polarised): from 9 s (12 atoms, 300 k-points, light settings) to 80 s (48 atoms, 72 k-points, light settings) on 16 vCPUs, summing to 5.0 min.", "Our DFT code, r²SCAN relaxation, 2 runs (12 atoms, spin-polarised, 5 steps): 25 s (288 k-points) and 37 s (540 k-points) on 16 vCPUs (AMD EPYC).", "Our DFT code, r²SCAN single point with band energies (12 atoms, 540 k-points, bands at 192 k-points, spin-polarised): 36 s on 16 vCPUs (AMD EPYC).", "Our DFT code, r²SCAN single point with density of states (12 atoms, 128 k-points, 1,024-point k-mesh for the density of states, spin-polarised): 23 s on 16 vCPUs (AMD EPYC).", "Our DFT code, r²SCAN+SOC single point with density of states (12 atoms, 128 k-points, 1,024-point k-mesh for the density of states): 92 s on 16 vCPUs (AMD EPYC).", "Together these used 2.4 vCPU-hours."]}}